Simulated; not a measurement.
{"material": "amorphous SiO₂/largely crystalline HfO₂ with an oxide layer of 75% U and 25% Be", "family": "dipole layers between amorphous silica and largely crystalline hafnia", "design": {"dopant": "Be", "codopant": "U", "share": 75}, "added_cations_1e14_per_cm2": {"Be": 1.81, "U": 5.44}, "method": "Learned potentials made this structure. NEP89 quenched the two films, and PET-MAD relaxed them, and then, with every mass set to 25 u, melted the middle of the stack at 5000 K, held it at 3200 K for 4.5 ps, cooled it to 1400 K in 9 ps and then to 100 K, and relaxed it. r²SCAN at 500 eV (PAW, Γ point, dipole correction) then relaxed it for up to 12 steps, towards 0.12 eV/Å. Atoms tagged 0 stayed where the potentials put them, and those tagged 2 moved as one body. The undoped stacks' and crystalline oxides' values were calculated beforehand in the DFT code, with the same PAW files. A threshold shift is the vacuum step of a blank, which is the same stack with a layer of HfO₂, less this stack's.", "check_against_measurements": "This method missed its check: for six elements, differences between mean shifts were 0.32 V off, where 0.25 was allowed and predicting no change gives 0.44. That supports a large change's direction, and not its size. The other quantities are unchecked. No measured shift was compared for Be. No measured shift was compared for U.", "limits": "There is no silicon channel, gate metal or fixed charge, and the layer was put at the interface by hand. The potentials have no explicit long-range electrostatics. PET-MAD's energies favour large dipoles more than r²SCAN's do, so it probably exaggerates differences between layers. The slab's free faces can set its gap. The melt's height is fixed by an assumed volume for each oxide, which the added thickness mostly repeats.", "note": "This is one small glass. Its step scatters from glass to glass by 0.6 to 1.2 V, depending on the layer, so only the mean of many is a prediction. A state's shares are as the DFT code divides it among the atoms, and another division would give other shares.", "zero_of_the_shifts": "The blank only adds HfO₂ to HfO₂, which should shift nothing, yet its vacuum step lies 0.26 ± 0.05 V from that of the stack with no layer, for an unknown cause. So the zero of these shifts is unsure by about that much, and those from the blank were mostly more negative than the measured ones. This layer's mean shift is negative from the blank and positive from the stack with no layer, so the calculation doesn't show which way it moves a threshold.", "threshold_shift_of_all_cells_V": {"mean": -0.044, "standard_error": 0.062, "cells": 123, "mean_from_the_stack_with_no_layer": 0.228}, "r2SCAN": {"vacuum_step_hafnia_less_silica_eV": -1.758, "slab_gap_eV": 1.647, "highest_filled_state_shares": {"Si": 0.0, "O": 0.92, "Hf": 0.05, "Be": 0.0, "U": 0.03}, "lowest_empty_state_shares": {"Si": 0.0, "O": 0.11, "Hf": 0.0, "Be": 0.0, "U": 0.88}, "threshold_shift_V": -0.644, "largest_force_left_eV_per_angstrom": 0.983, "dopants": {"Be": {"effective_coordination_number": 3.42, "oxygen_bond_angstrom": 1.592, "share_of_its_oxygens_on_Si": 0.57, "share_of_its_oxygens_on_Hf": 0.57}, "U": {"effective_coordination_number": 4.06, "oxygen_bond_angstrom": 1.972, "share_of_its_oxygens_on_Si": 0.27, "share_of_its_oxygens_on_Hf": 0.38}}, "Si_O_Si_bridges": 40, "oxygens_on_one_Si": 16, "O_O_bonds": 0}, "structure_from_the_learned_potentials": {"cell_angstrom": [10.5, 10.5, 30.0], "elements": "Si O O O O O Si Si Si O O Si O O O O Si O Si O O Si Si O O O Si O O Si O O Si Si O Si O Si O O Si Si Si O O O O O Si O O O O O O O O O Si O O O Si O Si O Si O O O Si O Hf Hf Hf O O O O O O O O O O O O Hf Hf Hf O O Hf Hf Hf O Hf Hf O Hf Hf O O O O O Hf O O O Hf Hf O Hf O O O Hf O Hf O O O O O O O O Hf O O O O O O Hf Hf Hf O Hf O O O O O O Be O U O U O U O O O U O Be O O O U O O O O O O O U O", "tags": "1110001011101001010110000001010001111000110010010101001010110110100101012222112221122111111211222121212111221111211122122111122222122121222111221111111111111111111111111111", "positions_angstrom": [[7.129, 0.857, 14.252], [9.016, 5.244, 9.875], [4.208, 2.296, 19.089], [1.648, 9.165, 5.674], [3.771, 7.743, 5.296], [7.476, 1.032, 5.937], [2.256, 3.934, 11.007], [8.667, 5.42, 8.35], [7.365, 8.75, 17.181], [1.793, 10.062, 11.572], [0.3, 9.388, 14.895], [5.131, 8.196, 6.083], [2.889, 0.929, 13.734], [7.151, 5.95, 8.23], [3.136, 3.356, 7.24], [1.733, 4.38, 18.719], [9.757, 3.975, 6.328], [8.027, 7.545, 13.035], [4.71, 3.02, 7.212], [3.537, 2.973, 10.939], [1.831, 4.262, 9.465], [0.182, 9.459, 6.29], [2.316, 7.725, 5.992], [6.136, 0.165, 7.959], [9.752, 8.157, 5.953], [8.655, 4.036, 7.517], [6.038, 0.501, 6.4], [10.056, 5.434, 12.088], [9.465, 2.635, 5.523], [8.82, 4.67, 11.341], [4.958, 1.707, 6.274], [1.26, 6.576, 5.573], [10.224, 6.617, 6.138], [4.957, 8.203, 11.095], [0.908, 2.095, 19.018], [4.85, 2.367, 10.283], [6.134, 2.92, 11.09], [5.891, 5.716, 7.242], [1.317, 1.88, 8.541], [0.708, 3.971, 7.045], [6.142, 0.011, 9.587], [7.252, 6.08, 15.891], [0.189, 0.71, 8.7], [9.818, 6.382, 7.709], [7.435, 0.837, 10.2], [0.458, 9.828, 7.866], [9.933, 0.17, 5.574], [6.085, 9.001, 10.182], [9.016, 1.282, 6.291], [8.767, 3.036, 11.275], [6.062, 6.858, 6.068], [10.274, 0.416, 10.198], [9.345, 1.273, 7.911], [4.539, 5.926, 8.133], [3.848, 7.632, 10.004], [2.402, 7.455, 7.603], [7.366, 1.424, 12.787], [9.585, 5.311, 5.4], [0.225, 10.425, 11.667], [1.15, 3.264, 11.963], [4.741, 8.423, 7.654], [5.686, 6.975, 11.918], [7.467, 2.027, 11.315], [5.104, 2.772, 8.756], [6.868, 6.398, 12.844], [5.697, 9.625, 5.577], [1.774, 3.389, 8.11], [4.331, 9.147, 12.222], [5.662, 4.224, 6.642], [2.887, 1.239, 17.089], [3.788, 7.325, 8.41], [4.831, 0.751, 10.23], [4.346, 4.545, 24.264], [7.846, 9.797, 24.282], [6.096, 1.88, 23.167], [7.846, 0.765, 22.89], [2.703, 7.408, 20.998], [6.147, 7.299, 20.963], [6.098, 8.503, 24.651], [4.347, 3.292, 22.679], [7.85, 8.546, 22.697], [6.315, 1.234, 17.425], [5.598, 0.778, 14.731], [6.094, 5.692, 24.696], [6.093, 0.446, 24.703], [7.905, 1.816, 15.336], [5.968, 2.442, 21.038], [4.718, 0.389, 16.456], [4.366, 8.852, 20.494], [6.101, 6.259, 19.051], [0.865, 7.147, 19.231], [4.346, 0.764, 22.882], [0.719, 8.717, 20.486], [9.306, 3.246, 15.796], [4.345, 9.799, 24.279], [0.846, 0.766, 22.883], [0.846, 4.546, 24.269], [8.087, 3.374, 20.601], [4.348, 8.544, 22.695], [5.91, 1.119, 19.399], [7.844, 4.544, 24.267], [8.295, 10.064, 17.349], [2.596, 0.449, 24.7], [7.852, 1.681, 19.508], [7.087, 4.685, 19.552], [2.582, 2.085, 21.011], [2.598, 7.134, 23.176], [9.592, 3.253, 24.642], [2.477, 8.005, 17.43], [9.186, 1.96, 17.367], [4.11, 3.496, 20.667], [2.534, 0.803, 19.196], [9.599, 8.505, 24.653], [7.888, 8.584, 20.626], [6.205, 9.933, 20.573], [9.989, 9.06, 12.165], [7.846, 6.02, 22.884], [9.595, 1.883, 23.171], [2.368, 4.758, 14.674], [9.597, 7.136, 23.177], [2.598, 5.693, 24.697], [4.414, 3.198, 16.265], [9.79, 2.023, 21.013], [9.691, 4.518, 20.407], [4.345, 10.265, 18.84], [2.597, 3.253, 24.635], [0.841, 3.292, 22.685], [9.597, 0.448, 24.704], [2.596, 1.882, 23.165], [7.845, 3.293, 22.682], [8.312, 4.895, 16.18], [9.596, 5.693, 24.697], [0.848, 6.017, 22.883], [7.868, 9.925, 14.358], [0.846, 8.543, 22.695], [9.763, 0.934, 19.05], [0.846, 9.8, 24.278], [6.097, 7.135, 23.175], [6.095, 3.251, 24.636], [0.841, 3.5, 20.528], [0.805, 3.445, 16.479], [6.074, 6.151, 17.008], [4.347, 6.018, 22.878], [2.596, 8.505, 24.649], [5.82, 9.082, 16.785], [0.861, 10.076, 18.897], [0.169, 2.48, 12.863], [9.533, 7.485, 21.1], [2.578, 6.136, 19.242], [7.468, 5.136, 12.053], [3.755, 7.51, 16.243], [3.211, 5.578, 17.126], [2.648, 9.659, 13.455], [2.485, 5.322, 11.809], [2.466, 4.729, 21.018], [4.4, 7.535, 18.964], [2.679, 3.431, 16.642], [7.972, 7.617, 16.075], [7.869, 1.108, 16.9], [4.464, 5.092, 19.496], [2.2, 7.829, 13.553], [10.393, 1.016, 12.791], [1.079, 5.344, 13.398], [3.525, 9.504, 15.523], [7.425, 7.945, 18.657], [6.701, 5.882, 14.379], [10.207, 3.436, 14.033], [2.598, 9.86, 20.692], [4.633, 7.122, 14.762], [9.374, 9.867, 20.351], [9.394, 8.513, 14.101], [10.409, 6.54, 14.502]]}, "structure_after_r2SCAN": {"cell_angstrom": [10.5, 10.5, 30.0], "elements": "Si O O O O O Si Si Si O O Si O O O O Si O Si O O Si Si O O O Si O O Si O O Si Si O Si O Si O O Si Si Si O O O O O Si O O O O O O O O O Si O O O Si O Si O Si O O O Si O Hf Hf Hf O O O O O O O O O O O O Hf Hf Hf O O Hf Hf Hf O Hf Hf O Hf Hf O O O O O Hf O O O Hf Hf O Hf O O O Hf O Hf O O O O O O O O Hf O O O O O O Hf Hf Hf O Hf O O O O O O Be O U O U O U O O O U O Be O O O U O O O O O O O U O", "tags": "1110001011101001010110000001010001111000110010010101001010110110100101012222112221122111111211222121212111221111211122122111122222122121222111221111111111111111111111111111", "positions_angstrom": [[7.075, 0.741, 14.254], [9.068, 5.148, 9.845], [4.46, 2.212, 19.114], [1.648, 9.165, 5.674], [3.771, 7.743, 5.296], [7.476, 1.032, 5.937], [2.236, 3.907, 10.978], [8.667, 5.42, 8.35], [7.495, 8.408, 17.075], [1.714, 10.044, 11.933], [0.324, 9.399, 14.7], [5.131, 8.196, 6.083], [2.662, 0.884, 14.283], [7.151, 5.95, 8.23], [3.136, 3.356, 7.24], [1.235, 4.822, 18.845], [9.757, 3.975, 6.328], [8.005, 7.397, 13.098], [4.71, 3.02, 7.212], [3.5, 2.928, 10.942], [1.834, 4.278, 9.454], [0.182, 9.459, 6.29], [2.316, 7.725, 5.992], [6.136, 0.165, 7.959], [9.752, 8.157, 5.953], [8.655, 4.036, 7.517], [6.038, 0.501, 6.4], [9.958, 5.392, 12.103], [9.465, 2.635, 5.523], [8.759, 4.627, 11.3], [4.958, 1.707, 6.274], [1.26, 6.576, 5.573], [10.224, 6.617, 6.138], [4.913, 8.181, 11.137], [1.126, 2.224, 19.06], [4.823, 2.353, 10.266], [6.088, 2.903, 11.09], [5.891, 5.716, 7.242], [1.317, 1.88, 8.541], [0.708, 3.971, 7.045], [6.116, -0.009, 9.589], [7.346, 5.72, 15.857], [0.189, 0.71, 8.7], [9.818, 6.382, 7.709], [7.404, 0.802, 10.244], [0.458, 9.828, 7.866], [9.933, 0.17, 5.574], [6.034, 8.998, 10.233], [9.016, 1.282, 6.291], [8.708, 2.995, 11.339], [6.062, 6.858, 6.068], [10.396, 0.355, 10.217], [9.345, 1.273, 7.911], [4.539, 5.926, 8.133], [3.83, 7.616, 10.015], [2.402, 7.455, 7.603], [7.176, 1.43, 12.829], [9.585, 5.311, 5.4], [0.136, 10.412, 11.752], [1.117, 3.253, 11.924], [4.741, 8.423, 7.654], [5.654, 6.974, 11.979], [7.398, 1.996, 11.356], [5.104, 2.772, 8.756], [6.824, 6.284, 12.85], [5.697, 9.625, 5.577], [1.774, 3.389, 8.11], [4.215, 9.082, 12.28], [5.662, 4.224, 6.642], [3.152, 1.088, 17.118], [3.788, 7.325, 8.41], [4.794, 0.737, 10.21], [4.481, 4.562, 24.287], [7.981, 9.815, 24.305], [6.231, 1.898, 23.19], [7.981, 0.783, 22.913], [2.781, 7.404, 21.021], [6.188, 7.312, 20.921], [6.233, 8.52, 24.675], [4.482, 3.309, 22.702], [7.985, 8.564, 22.72], [6.548, 0.798, 17.439], [5.602, 0.516, 14.836], [6.229, 5.71, 24.72], [6.228, 0.464, 24.726], [8.004, 1.586, 15.307], [6.137, 2.375, 21.08], [4.871, -0.107, 16.595], [4.47, 8.771, 20.501], [6.087, 6.208, 18.984], [1.04, 7.415, 19.144], [4.481, 0.782, 22.905], [0.872, 8.768, 20.526], [9.464, 2.943, 15.802], [4.48, 9.817, 24.302], [0.981, 0.783, 22.906], [0.981, 4.564, 24.293], [8.153, 3.414, 20.648], [4.483, 8.562, 22.719], [6.134, 1.041, 19.401], [7.98, 4.562, 24.291], [8.47, 9.652, 16.843], [2.731, 0.466, 24.723], [8.005, 1.836, 19.393], [7.077, 4.761, 19.748], [2.767, 2.113, 21.04], [2.733, 7.152, 23.2], [9.728, 3.27, 24.666], [2.179, 7.224, 16.926], [9.41, 1.551, 17.285], [4.313, 3.466, 20.656], [2.736, 0.849, 19.271], [9.734, 8.523, 24.676], [8.016, 8.487, 20.599], [6.373, 9.888, 20.557], [9.851, 9.041, 12.171], [7.982, 6.038, 22.907], [9.73, 1.901, 23.194], [2.454, 4.886, 14.671], [9.732, 7.154, 23.201], [2.733, 5.711, 24.72], [4.614, 2.978, 15.745], [9.908, 2.028, 21.038], [9.733, 4.546, 20.604], [4.494, 10.156, 18.845], [2.732, 3.271, 24.658], [0.976, 3.31, 22.709], [9.732, 0.466, 24.727], [2.731, 1.9, 23.189], [7.98, 3.311, 22.705], [8.427, 4.55, 16.168], [9.731, 5.711, 24.721], [0.983, 6.035, 22.906], [7.783, 9.783, 14.141], [0.981, 8.561, 22.719], [9.969, 1.027, 19.153], [0.981, 9.817, 24.301], [6.232, 7.153, 23.199], [6.23, 3.268, 24.66], [0.92, 3.58, 20.586], [1.026, 3.077, 16.401], [6.192, 5.79, 16.991], [4.482, 6.036, 22.902], [2.731, 8.523, 24.673], [5.931, 8.665, 16.762], [1.047, 10.197, 19.002], [0.121, 2.491, 12.823], [9.704, 7.516, 21.128], [2.57, 6.096, 19.16], [7.371, 5.142, 11.874], [3.494, 6.785, 15.783], [3.308, 4.963, 17.106], [2.674, 9.589, 13.697], [2.441, 5.305, 11.8], [2.61, 4.692, 20.908], [4.298, 7.457, 18.905], [2.889, 3.042, 16.128], [8.062, 7.241, 15.996], [8.078, 0.707, 16.803], [4.512, 5.021, 19.413], [2.258, 7.579, 13.83], [10.198, 1.066, 12.758], [1.036, 5.371, 13.344], [3.607, 9.083, 15.524], [7.577, 7.783, 18.62], [6.84, 5.548, 14.319], [10.319, 3.43, 14.046], [2.792, 9.902, 20.749], [4.681, 6.595, 14.515], [9.404, 9.848, 20.201], [9.323, 8.461, 14.12], [10.412, 6.475, 14.485]]}, "run_times": ["melt and quench of 2 cells with the learned potential PET-MAD, 64 runs (172 atoms): 2,895 to 4,950 s each on 4 vCPUs (AMD EPYC, Intel Xeon).", "r²SCAN relaxation, 128 runs (172 atoms): 465 to 4,455 s each on 16 vCPUs (AMD EPYC, Intel Xeon).", "HSE06 single point, 4 runs (172 atoms): 569 to 924 s each on 16 vCPUs (AMD EPYC)."]}